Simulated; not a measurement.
{"formula": "Tl2BeSnF6", "space_group": "P1", "property": "Mössbauer parameters", "of": {"nucleus": "119Sn"}, "method": {"name": "r²SCAN", "program": "dft", "known_error": "In our tests its isomer shifts missed 27 measured ones by 0.12 mm/s on average, and its splittings were typically a quarter off, and too large for tin(II)."}, "notes": ["The parameters are for atoms at rest. Velocities are for the γ ray of 23.87 keV. The splitting has the sign of eQVzz, for the excited level's tabulated quadrupole moment Q of −132 mb (Stone, IAEA, INDC(NDS)-0833, 2021).", "The isomer shift is against CaSnO₃ or SnO₂, from the density at the nucleus by a straight line that is fitted to the measured shifts of 27 sites. How well it ranks similar crystals hasn't been tested.", "Spin–orbit coupling is left out, which can move the gradients at and beside Tl and Sn. In our tests it moved some heavy elements' by next to nothing, and Bi's in Bi₂Se₃ by over half.", "The remaining notes are on the crystal's structure and ground state.", "Without spin–orbit coupling, the gap in r²SCAN of a halide of Tl or Pb is typically about 10% too narrow.", "With spin–orbit coupling a gap in r²SCAN is usually too narrow, so it needn't be nearer the real one than the gap without."], "caution": "The crystal's structure or ground state is in some doubt; see the notes after the results.", "values": {"sites": {"Sn": {"isomer_shift_mm_per_s": 3.18, "quadrupole_splitting_mm_per_s": 2.29, "Vzz_1e21_V_per_m2": -26.9, "asymmetry": 0.41, "Vzz_axis": "at 41° to its shortest bond (to F)"}}}, "structure": {"cell": {"a": 5.704, "b": 5.237, "c": 6.969, "alpha": 110.6, "beta": 110.92, "gamma": 91.03}, "sites": [["Tl", "1a", 0, 0, 0], ["Tl", "1a", 0.2513, 0.8261, 0.5881], ["Be", "1a", 0.708, 0.5045, 1.0115], ["Sn", "1a", 0.6176, 1.2406, 0.3982], ["F", "1a", 0.5777, 0.3291, 1.0971], ["F", "1a", 0.5893, 0.76, 0.0003], ["F", "1a", 0.7184, 0.6634, 0.5478], ["F", "1a", 0.6913, 0.3049, 0.7755], ["F", "1a", 0.99, 0.2243, 0.4519], ["F", "1a", 0.9966, 0.5871, 0.1617]], "relaxed_in": "r²SCAN", "starting_structure": "a calculated one from the Alexandria database"}, "ground_state": {"method": "r²SCAN", "program": "dft", "energy_above_hull_meV_per_atom": 38, "magnetic_order": "none"}, "notes_on_the_results": {"notes": ["By Löwdin's projections, Sn's valence shell holds 1.60 s and 1.16 p electrons, of which the p orbital along the axis of Vzz holds 0.54 electrons, and the two across it 0.31 each on average. These counts move charge from anions to cations, so they compare only between sites with like neighbours, and to about 0.03 electron. In our tests such counts followed large changes of a gradient, but not always those of about 10%. In a few test crystals an s electron was worth about +3.6 mm/s of shift, and a p electron −0.4.", "The remaining notes are on the crystal's structure and ground state.", "The crystal's relaxation moved far from the starting structure."]}, "run_times": {"this_property": ["r²SCAN single point with electric field gradients (10 atoms, 245 k-points): 9 s on 16 vCPUs (Intel Xeon).", "r²SCAN single point (10 atoms, 245 k-points): 17 s on 16 vCPUs (Intel Xeon).", "Together these used 6.9 vCPU-minutes."]}}